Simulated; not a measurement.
{"formula": "NbMnP2", "space_group": "Pnma", "property": "plasma frequency and Fermi velocity", "method": {"name": "r²SCAN", "program": "The DFT code and BoltzTraP2 26.3.1", "known_error": "In our tests on 28 metals, its plasma frequencies missed the measured ones by 13% in the median and were mostly too high, most of all in the magnets Fe and FeSn, at 1.7 and 2.6 times the measured."}, "notes": ["BoltzTraP2 interpolated the bands from 1078 irreducible k-points. The sums over the Fermi surface are at 300 K, without spin–orbit coupling. The plasma frequency is Drude's, unscreened. All electrons are taken to have one mean free path λ, which isn't calculated. Correlations that make electrons heavier are left out.", "These are the figures of the magnetic order that is given, and can change much with that order.", "The remaining notes are on the crystal's structure and ground state.", "r²SCAN can give a metal moments that are too large, or that the real one lacks, and can choose the wrong order."], "caution": "Some of these results are doubtful; see the notes after them.", "structure": {"cell": {"a": 5.645, "b": 3.37, "c": 12.329}, "sites": [["Nb", "4c", -0.0013, 0.25, 0.1685], ["Mn", "4c", 0.009, 0.25, 0.4102], ["P", "4c", 0.1632, 0.25, 0.6965], ["P", "4c", 0.2045, 0.25, 0.961]], "relaxed_in": "r²SCAN", "starting_structure": "a calculated one from the Alexandria database"}, "values": {"plasma_frequency_eV": 1.28, "rms_fermi_velocity_1e5_m_per_s": 1.76, "resistivity_times_mean_free_path_1e-16_ohm_m2": 57.7, "lowest_plasma_frequency_eV": 0.9, "highest_plasma_frequency_eV": 1.53, "resistivity_times_mean_free_path_along_best_axis_1e-16_ohm_m2": 42.6, "resistivity_times_mean_free_path_along_worst_axis_1e-16_ohm_m2": 90.9}, "ground_state": {"method": "r²SCAN", "program": "dft", "energy_above_hull_meV_per_atom": 42, "magnetic_order": "antiferromagnetic"}, "notes_on_the_results": {"notes": ["The plasma frequency is 1.53 eV along a, 1.32 along b and 0.90 along c, with a root mean square of 1.28. On their own k-mesh, these sums have 0.30 states per eV and atom at the Fermi level.", "The resistivity times λ is 42.6 × 10⁻¹⁶ Ω m² along a, 57.1 along b and 90.9 along c, with a harmonic mean of 57.7.", "In this method it has few carriers, whose number rests on a slight overlap of the bands, so these figures are only rough.", "The remaining notes are on the crystal's structure and ground state.", "Against the structure on which the magnetic orders were first compared, the lowest one's relaxation strains the crystal by up to 1.4% and shifts atoms by up to 0.09 Å."]}, "run_times": {"this_property": ["r²SCAN single point with band energies, 8 runs (16 atoms, 384 k-points, spin-polarised): from 41 s (bands at 70 k-points) to 3.1 min (bands at 539 k-points) on 16 vCPUs, summing to 12 min.", "BoltzTraP2, band interpolation and Boltzmann transport, 4 runs (16 atoms): from 3 s (12 bands, 70 irreducible k-points) to 9 s (16 bands, 1,078 irreducible k-points) on 4 vCPUs (AMD EPYC), summing to 21 s.", "Together these used 3.3 vCPU-hours."]}}